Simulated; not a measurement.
{"formula": "LiInUCl6", "space_group": "P-31c", "property": "orbital make-up of the electronic states", "method": {"name": "r²SCAN+U (U = 1 eV on uranium), with Löwdin's projections of the states", "program": "dft", "known_error": "We haven't tested it with a U on an f shell, and without a U another choice of orbitals often changes a share by 10 to 60% of itself, and typically moves a centre by 0.1 eV, or by 0.3 for an early metal's d and 0.7 for a metal's p."}, "notes": ["The DFT code projects the states on free atoms' orbitals, made orthogonal by Löwdin's method, and our own script averages over energy, so counts and shares are approximate.", "A shell's centre is the mean energy of the middle 80% of its filled states, over all its element's atoms, and its marks are the means around their 10% and 90% points. Its count includes its share of the bonds, so a formally empty shell has one too.", "Energies are from the valence-band top, and states are counted down to −12 eV, or −17 for In 5s, In 5p, U 6d and Cl 3p. A shell may have gaps between its marks, so its centre is a mean and needn't be a level. Weight in a distant band can pull a mark far out, and the centre too.", "The U lowers the filled states of the shell that it acts on and raises the empty ones, so these figures depend on its size.", "In reality the 5f states of U are much changed by spin–orbit coupling and by correlation, which are left out, so their figures are only a rough guide.", "The shares of the highest filled and the lowest empty state are means over any states that are degenerate with them. Those within 0.3 eV can differ, since a flatter band nearby can outweigh that state.", "The rest of the states lies in shells that aren't named, such as most elements' outer s, or in no orbital, as between the atoms. Most metals' empty p shells aren't projected on, so their neighbours' counts and shares take in part of that weight.", "The d shell of U is wide enough to take in part of the neighbours' states, so its weight in the filled states can be too high.", "These states are calculated without spin–orbit coupling, which would split In 5p.", "The remaining notes are on the crystal's structure and ground state.", "The ground state's moments on uranium are the spins alone, without the orbital moments that spin–orbit coupling brings. The real moments on uranium, and their order, may be quite different, or they may vanish.", "In our tests on UO₂, CeO₂ and CeF₃, the gap in r²SCAN+U was about 1 to 3 eV too narrow (against the measured gaps in Chen and Kaltsoyannis, J. Phys. Chem. C 126, 11426, 2022; Lukens et al., Chemical Science, 2023; and Itoh et al., Journal of Luminescence, 2009).", "With spin–orbit coupling a gap in r²SCAN+U is usually too narrow, so it needn't be nearer the real one than the gap without.", "r²SCAN+U can choose the wrong magnetic order, or give one to a crystal that really has none."], "caution": "The crystal's structure or ground state is in some doubt; see the notes after the results.", "structure": {"cell": {"a": 6.749, "c": 13.977}, "sites": [["Li", "2c", "1/3", "2/3", 0.25], ["In", "2b", 0, 0, 0], ["U", "2d", "2/3", "1/3", 0.25], ["Cl", "12i", 0.0041, 0.3697, 0.1419]], "relaxed_in": "r²SCAN+U (U = 1 eV on uranium)", "starting_structure": "a calculated one from the Alexandria database"}, "values": {"filled_shells": {"In 5s": {"electrons_per_atom": 1.9, "centre_eV": -2.06, "lower_mark_eV": -4.6, "upper_mark_eV": -0.5}, "In 5p": {"electrons_per_atom": 0.6, "centre_eV": null, "lower_mark_eV": null, "upper_mark_eV": -2.4}, "U 6d": {"electrons_per_atom": 2.1, "centre_eV": null, "lower_mark_eV": null, "upper_mark_eV": -2.7}, "U 5f": {"electrons_per_atom": 2.7, "centre_eV": -1.16, "lower_mark_eV": -2.9, "upper_mark_eV": -0.3}, "Cl 3p": {"electrons_per_atom": 5.4, "centre_eV": -2.88, "lower_mark_eV": -4.0, "upper_mark_eV": -2.1}}, "shares_within_0.3_eV_of_the_valence_band_top_percent": {"U 5f": 48, "Cl 3p": 27, "In 5s": 22, "U 6d": 1, "the rest": 3}, "shares_within_0.3_eV_of_the_conduction_band_bottom_percent": {"U 5f": 86, "Cl 3p": 11, "In 5p": 1, "the rest": 2}, "shares_of_the_highest_filled_state_percent": {"Cl 3p": 37, "In 5s": 32, "U 5f": 30, "the rest": 1}, "shares_of_the_lowest_empty_state_percent": {"U 5f": 88, "Cl 3p": 9, "In 5p": 1, "the rest": 2}, "other_spins_edge_below_the_valence_band_top_eV": 0.33, "other_spins_edge_above_the_conduction_band_bottom_eV": 0.93, "top_and_bottom_have_opposite_spins": false}, "ground_state": {"method": "r²SCAN+U", "program": "dft", "energy_above_hull_meV_per_atom": 61, "magnetic_order": "ferromagnetic", "kind_of_order_is_decided_in_this_method": false}, "notes_on_the_results": {"notes": ["Part of In 5p lies far down, among the s bands, which pull its lower mark down to −14.9 eV, and can pull its centre too, which comes out at −5.32 eV, so neither is given as a value.", "Part of U 6d lies far down, among the s bands, which pull its lower mark down to −15.1 eV, and can pull its centre too, which comes out at −5.68 eV, so neither is given as a value.", "The remaining notes are on the crystal's structure and ground state.", "The magnetic order is undecided, since the lowest states are too close to rank with confidence.", "The gap depends on the order: in r²SCAN+U and on the same k-points, another state, with opposed spins and no net moment, has a gap that is 0.12 eV wider.", "The electrons with a U may settle in several states, and this is the lowest that a search found in this cell."]}, "run_times": {"this_property": ["r²SCAN+U single point with density of states (18 atoms, 75 k-points, 400-point k-mesh for the density of states, spin-polarised): 50 s on 16 vCPUs (AMD EPYC)."]}}